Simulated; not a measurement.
{"formula": "La3NiInS7", "space_group": "P6_3", "property": "band gap", "method": {"name": "HSE06, without phonons or spin–orbit coupling", "program": "dft", "known_error": "In our tests on 44 magnetic insulators of 3d metals, HSE06 missed the measured gap, mostly an edge of absorption, by 0.7 eV on average, and was usually too wide."}, "notes": ["HSE06 can open a false gap in a magnetic chalcogenide, pnictide or intermetallic compound of V, Cr, Fe, Co or Ni that is really a metal, or make a real gap far too wide: in one of our tests three times the measured one.", "Excitations within a partly filled d shell can absorb light far below this gap.", "HSE06 with spin–orbit coupling isn't set up here for magnets.", "Spin–orbit coupling, which is left out, may change this gap.", "The remaining notes are on the crystal's structure and ground state.", "r²SCAN can choose the wrong magnetic order, or give one to a crystal that really has none."], "structure": {"cell": {"a": 10.111, "c": 6.391}, "sites": [["La", "6c", 0.1541, 0.3734, 0], ["Ni", "2a", 0, 0, 0.3247], ["In", "2b", "1/3", "2/3", 0.4296], ["S", "2b", "1/3", "2/3", 0.806], ["S", "6c", 0.0809, 0.5642, 0.2648], ["S", "6c", 0.0939, 0.2203, 0.5874]], "relaxed_in": "r²SCAN", "starting_structure": "a measured one from the Crystallography Open Database"}, "values": {"band_gap_eV": 2.96, "gap_type": "indirect", "valence_top_at": "Γ", "conduction_bottom_at": "L", "least_direct_gap_eV": 3.03, "least_direct_gap_at": "Γ", "band_gap_with_spin_orbit_eV": null}, "ground_state": {"method": "r²SCAN", "program": "dft", "energy_above_hull_meV_per_atom": 8, "band_gap_eV": 1.7, "magnetic_order": "antiferromagnetic"}, "run_times": {"this_property": ["HSE06 single point with band energies (24 atoms, 16 k-points, bands at 2 k-points, spin-polarised): 2.3 min on 16 vCPUs (AMD EPYC)."]}}